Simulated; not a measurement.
{"formula": "ZrSi2", "space_group": "Cmcm", "property": "electron–phonon coupling and superconductivity", "method": {"name": "Harmonic phonons and their coupling to the electrons by linear response in r²SCAN, without spin–orbit coupling, and then the isotropic Eliashberg equations, with an assumed μ* of 0.13, the conventional value (arXiv:cond-mat/9604124), which we take at the phonons' root mean square energy", "program": "dft", "known_error": "In our tests on 39 superconductors it gave 0.3 to 5.5 times the measured transition temperature, and typically 1.3 times, on 20 its λ was typically 1.5 times the value inferred from experiment, and a few metals that hardly superconduct, or don't, got transitions of up to 12 K."}, "notes": ["The mesh of phonons stands for a supercell 11 Å wide. The electrons' smearing of 0.4 eV, with which the phonons were calculated, can hide a weak charge-density wave.", "A transition temperature of zero means that none was found down to 0.1 K."], "values": {"electron_phonon_coupling_lambda": 0.23, "lambda_by_the_element_that_moves": {"Zr": 0.08, "Si": 0.14}, "three_lowest_branches_share_of_lambda_percent": 20, "most_strongly_coupled_share_of_the_zone_that_gives_half_of_lambda_percent": 36, "superconducting_temperature_K": 0.0, "superconducting_temperature_at_other_mu_star_K": {"0.10": 0, "0.16": 0}, "superconducting_temperature_anisotropic_K": 0.0, "sommerfeld_coefficient_with_phonon_enhancement_mJ_per_K2_per_mol_of_formula_units": 1.8, "states_of_both_spins_at_fermi_level_per_eV_per_atom": 0.21, "plasma_energy_eV": 3.7, "root_mean_square_fermi_speed_1e6_m_per_s": 0.66, "coupling_weighted_logarithmic_mean_phonon_energy_meV": 28, "coupling_weighted_root_mean_square_phonon_energy_meV": 32, "lambda_times_mean_square_phonon_energy_meV2": 230, "phonon_energy_below_which_half_of_lambda_lies_meV": 30, "highest_phonon_energy_meV": 57}, "structure": {"cell": {"a": 3.687, "b": 14.87, "c": 3.666}, "sites": [["Zr", "4c", 0, 0.1059, 0.25], ["Si", "4c", 0, 0.4483, 0.25], ["Si", "4c", 0, 0.7497, 0.25]], "relaxed_in": "r²SCAN", "starting_structure": "a measured one from the Crystallography Open Database"}, "ground_state": {"method": "r²SCAN", "program": "dft", "energy_above_hull_meV_per_atom": 0, "magnetic_order": "none"}, "notes_on_the_results": {"notes": ["With an eighth of the points on the mesh for the Fermi surface, λ comes out 5% higher. The full mesh's density of states is within 3% of the converged one. The phonons' own mesh wasn't refined. The phonons were calculated directly at only some of the wavevectors that would double the primitive cell, so an instability there could be missed. They are only interpolated at q = (0, 1, 0), q = (0, 1, 0.5), q = (0.5, 0.5, 0) and q = (0.5, 0.5, 0.5) in the reciprocal axes of the cell that is given."]}, "run_times": {"this_property": ["r²SCAN single point, 2 runs (6 atoms): 5 s (100 k-points) and 13 s (896 k-points) on 4 vCPUs (AMD EPYC).", "r²SCAN relaxation (6 atoms, 384 k-points, 5 steps): 12 s on 4 vCPUs (AMD EPYC).", "r²SCAN DFPT electron–phonon coupling with its ground state, Boltzmann resistivity and Eliashberg equations (6 atoms, 324 k-points, 12-point q-mesh, 6,144-point fine k- and q-mesh): 25 min on 16 vCPUs (AMD EPYC).", "Together these used 6.8 vCPU-hours."]}}